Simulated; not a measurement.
{"formula": "TlCuNpTe3", "space_group": "Cmcm", "property": "Mössbauer parameters", "of": {"nucleus": "237Np"}, "method": {"name": "r²SCAN+rVV10", "program": "dft", "known_error": "In our tests its isomer shifts missed 6 measured ones by 6 mm/s on average, of a range of 92."}, "notes": ["The parameters are for atoms at rest. They are calculated with harder PAW data than usual. Velocities are for the γ ray of 59.54 keV. The coupling is eQVzz, for the ground level's tabulated quadrupole moment Q of +3886 mb (Stone, IAEA, INDC(NDS)-0833, 2021).", "The isomer shift is against NpAl₂, from the density at the nucleus by a straight line that is fitted to the measured shifts of 6 sites. So few sites, of which only one is in a metal, make the known error itself unsure. The one of Np(VI) was missed by 16 mm/s when it was left out of the fit. We haven't compared this nucleus's calculated couplings with measured ones.", "Spin–orbit coupling is left out, which can move the gradients at and beside Tl, Np and Te. In our tests it moved some heavy elements' by next to nothing, and Bi's in Bi₂Se₃ by over half.", "The gradients are those of the magnetic state, whose order, uneven filling of the orbitals or slight distortion can give a site a gradient or an asymmetry that the structure's symmetry forbids.", "The remaining notes are on the crystal's structure and ground state.", "A partly filled 5f shell has several states in r²SCAN, and a calculation can end in one that is up to 0.1 eV per atom above the lowest, with another gap and another ranking of the magnetic orders.", "The ground state's moments on neptunium are the spins alone, without the orbital moments that spin–orbit coupling brings. The real moments on neptunium, and their order, may be quite different, or they may vanish.", "With moments on an open 5f shell, the gap in r²SCAN+rVV10 was typically one to two thirds of HSE06's in our tests, both without spin–orbit coupling, which may narrow them.", "r²SCAN+rVV10 can choose the wrong magnetic order, or give one to a crystal that really has none."], "caution": "The crystal's structure or ground state is in some doubt; see the notes after the results.", "values": {"sites": {"Np": {"isomer_shift_mm_per_s": 7, "quadrupole_coupling_mm_per_s": null}}}, "structure": {"cell": {"a": 4.29, "b": 15.106, "c": 11.3}, "sites": [["Tl", "4c", 0, 0.2486, 0.25], ["Cu", "4c", 0, 0.5332, 0.25], ["Np", "4a", 0, 0, 0], ["Te", "4c", 0, 0.9298, 0.25], ["Te", "8f", 0, 0.3643, 0.564]], "relaxed_in": "r²SCAN+rVV10", "starting_structure": "a calculated one from the Open Quantum Materials Database"}, "ground_state": {"method": "r²SCAN+rVV10", "program": "dft", "energy_above_hull_meV_per_atom": 7, "magnetic_order": "antiferromagnetic"}, "notes_on_the_results": {"notes": ["At Np the calculation gives a quadrupole coupling eQVzz of +5.52 mm/s, from Vzz = +2.82 towards a neighbouring Te and η = 0.38, with Vzz in 10²¹ V/m².", "No quadrupole coupling is given as a value, since the f shell may be partly filled, and this calculation can't be relied on for which of its orbitals are filled.", "No hyperfine field is given, since at Np it usually comes mostly from the 5f electrons' orbital moment, which needs spin–orbit coupling.", "The remaining notes are on the crystal's structure and ground state.", "The ground state's band edges weren't searched for again with spin–orbit coupling, so its gap with that may be too wide."]}, "run_times": {"this_property": ["r²SCAN+rVV10 single point with electric field gradients (24 atoms, 60 k-points, spin-polarised, 800 eV cutoff): 16 min on 16 vCPUs (Intel Xeon)."]}}